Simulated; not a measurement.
{"material": "amorphous Sb₄₈Ge₂₂Te₃₀", "family": "selector and phase-change alloys", "design": {"base": "Sb", "second": "Te", "second_percent": 30, "third": "Ge", "third_percent": 22, "fourth": null, "fourth_percent": 0}, "nominal_atomic_percent": {"Ge": 22.0, "Sb": 48.0, "Te": 30.0}, "method": "One cell of this glass, which learned potentials quenched from the melt and DFT then relaxed. One cell's values scatter about the glass's. The melts were cooled under a load, which was chosen to bring six trial glasses near their measured densities. So fast a quench leaves more disorder than a real glass has, and the composition may really crystallise or unmix. VASP then calculated the cells in r²SCAN+rVV10 at one k-point, without spin. A cell counts as relaxed if no force is over 0.15 eV/Å. A learned potential proposes how the ions follow a strain or a field, and directions in which it slides are pinned. That can leave one cell's modulus a fifth too high. The moduli are Voigt's averages, an upper bound. Neighbours are counted within 0.4 Å of the sum of their covalent radii but not across four-membered rings, and their means are over the atoms. The mean bond length averages each kind of bond's median. The formation energy is from the elements' crystals and molecules, whose runs had their own cutoff and k-meshes, with no correction. The electrons' responses are plain r²SCAN's. The spectrum is of independent electrons on a finer mesh, with the empty bands raised by HSE06's shift. Tauc's line is fitted where α is 100,000 to 400,000 per cm. The index is at 1550 nm, from that spectrum alone. The index leaves out the defects' absorption, below the Tauc gap or under 0.25 eV in r²SCAN. A nearly gapless cell's index can be a fifth from the others'.", "check_against_measurements": {"summary": "Against measurements on chalcogenide films and glasses, this method's mean error, and its root-mean-square error in a change, were: density 3% low and 4% (32 cases, and 1 with no value); Young's modulus 14% low and 20% (32 cases); index 7% high and 11% (18 cases); dielectric constant κ 4% high and 24% (8 cases, and 2 with no value); Tauc gap 22% low and 29% (27 cases). Over amorphous materials of all sorts, they were 1% high and 2% for 50 bond lengths, and 1% high and 13% for 53 coordination numbers. Between like materials the Tauc gap did no better than predicting no change. There were too few cases to judge dielectric constant κ. No formation energy or thermal conductivity was compared.", "properties": {"density": {"bar": "met", "least_change_taken_as_resolved": "10%"}, "Young's modulus": {"bar": "missed, with an error in a change of 20%, against a bar of 13% and 44% for predicting no change", "least_change_taken_as_resolved": "22%"}, "refractive index": {"bar": "missed, with an error in a change of 11%, against a bar of 3.5% and 22% for predicting no change", "least_change_taken_as_resolved": "13%"}, "mean bond length": {"bar": "missed, with an error in a change of 2.7% among films, against a bar of 2% and 22% for predicting no change", "least_change_taken_as_resolved": "4%"}, "mean coordination number": {"bar": "missed, with an error in a change of 13% (15% among films), against a bar of 10% and 69% for predicting no change", "least_change_taken_as_resolved": "17%"}}, "failed": {"Tauc gap, between like materials": "an error in a change of 29%, against a bar of 9% and 24% for predicting no change"}}, "atoms_in_the_cell": {"Ge": 22, "Sb": 48, "Te": 30}, "density_g_per_cm3": 5.714, "youngs_modulus_gpa": 24.428, "mean_coordination": 3.0, "mean_bond_length_angstrom": 2.774, "formation_energy_ev_per_atom": 0.082, "refractive_index": 5.328, "bulk_modulus_gpa": 20.701, "shear_modulus_gpa": 9.372, "hse06_gap_between_levels_at_gamma_ev": 0.548, "failures": ["It gave no response to a field. The electrons didn't reach self-consistency."], "structure_from_the_learned_potential": {"cubic_cell_side_angstrom": 14.639, "positions_angstrom": {"Ge": [[6.183, 3.761, 12.184], [5.216, 11.756, 2.746], [9.475, 10.208, 13.379], [3.336, 8.863, 12.174], [14.112, 11.554, 5.162], [13.124, 1.667, 12.767], [10.366, 13.635, 12.596], [12.699, 3.035, 6.609], [7.606, 8.472, 8.42], [9.474, 8.807, 9.937], [14.554, 14.511, 7.638], [3.569, 6.99, 3.776], [7.847, 10.728, 5.575], [2.175, 6.736, 12.456], [12.563, 0.762, 0.382], [0.653, 8.47, 9.403], [5.505, 14.502, 8.318], [11.078, 13.219, 6.755], [0.323, 3.266, 12.914], [10.754, 3.679, 5.22], [5.231, 14.298, 5.824], [8.857, 8.202, 12.174]], "Sb": [[10.063, 1.449, 3.876], [8.199, 2.826, 2.151], [0.619, 11.111, 2.807], [8.382, 4.656, 6.005], [11.781, 5.198, 3.229], [11.301, 2.07, 8.664], [8.714, 5.474, 14.327], [2.757, 13.77, 4.866], [12.352, 14.059, 8.971], [10.767, 11.118, 9.803], [2.555, 2.213, 14.027], [7.909, 13.548, 9.229], [5.602, 5.071, 14.43], [4.966, 11.631, 13.772], [14.491, 1.358, 5.453], [10.884, 6.565, 12.702], [14.581, 4.266, 10.45], [11.576, 7.533, 0.624], [14.205, 6.808, 11.837], [1.517, 1.154, 9.275], [1.789, 5.342, 6.987], [0.084, 14.251, 1.463], [7.774, 5.25, 10.667], [7.352, 1.524, 13.027], [11.822, 3.395, 11.152], [5.681, 7.015, 9.65], [3.351, 13.484, 9.518], [1.803, 14.042, 13.722], [4.078, 3.07, 3.451], [12.882, 9.478, 6.387], [8.999, 1.166, 10.677], [10.789, 10.967, 2.817], [2.938, 8.178, 1.473], [1.257, 12.353, 7.006], [9.303, 9.2, 1.159], [0.272, 8.277, 2.581], [8.027, 3.206, 8.706], [9.605, 2.772, 14.319], [10.318, 10.697, 6.884], [9.021, 5.577, 2.619], [4.476, 8.299, 5.986], [9.211, 7.403, 6.51], [12.971, 11.534, 1.018], [13.914, 9.025, 14.624], [5.412, 2.427, 0.889], [5.242, 2.534, 8.371], [4.056, 2.649, 11.111], [2.584, 5.598, 0.182]], "Te": [[6.006, 9.89, 1.138], [10.334, 14.079, 0.62], [14.383, 14.255, 11.707], [12.466, 13.582, 4.546], [12.352, 2.43, 2.457], [4.361, 13.626, 1.132], [8.88, 0.002, 6.708], [3.046, 9.597, 9.716], [10.922, 6.931, 8.906], [6.239, 1.983, 5.084], [7.022, 12.961, 4.249], [1.603, 5.288, 4.182], [3.451, 10.975, 4.463], [14.081, 5.193, 14.46], [11.682, 8.483, 3.893], [2.406, 2.229, 6.678], [8.036, 12.259, 12.613], [11.817, 11.213, 12.668], [6.391, 10.711, 7.779], [13.527, 5.429, 7.052], [1.318, 8.251, 6.753], [3.031, 5.389, 10.412], [5.081, 5.724, 7.044], [7.023, 8.473, 4.388], [2.215, 10.703, 13.682], [5.618, 5.467, 3.284], [13.683, 10.736, 9.172], [4.75, 14.384, 11.792], [1.187, 2.254, 1.887], [5.961, 8.456, 12.514]]}}, "structure_relaxed_by_dft": {"cubic_cell_side_angstrom": 14.85, "positions_angstrom": {"Ge": [[6.267, 3.898, 12.338], [5.245, 11.826, 2.457], [9.648, 10.491, 13.612], [3.416, 9.12, 12.523], [14.413, 11.811, 5.325], [13.33, 1.851, 13.005], [10.638, 13.822, 12.614], [12.891, 2.829, 6.84], [7.859, 8.427, 8.358], [9.733, 8.83, 9.921], [14.832, 14.627, 7.803], [3.531, 7.004, 3.849], [8.053, 10.783, 5.276], [2.091, 7.005, 12.599], [12.766, 0.859, 0.373], [0.702, 8.563, 9.564], [5.549, 14.804, 8.414], [11.233, 13.493, 6.945], [0.245, 3.552, 13.208], [10.983, 3.464, 5.385], [5.285, 14.48, 5.89], [9.153, 8.535, 12.254]], "Sb": [[10.298, 1.344, 3.833], [8.303, 2.736, 2.29], [0.793, 11.253, 2.955], [8.682, 4.651, 6.122], [11.825, 5.195, 3.504], [11.467, 1.926, 8.917], [8.537, 5.778, 0.081], [2.736, 14.171, 5.075], [12.596, 14.159, 9.179], [11.189, 11.064, 9.85], [2.507, 2.361, 14.295], [7.931, 13.852, 9.365], [5.604, 5.237, 14.551], [4.579, 11.733, 13.71], [14.643, 1.225, 5.552], [10.628, 6.501, 13.017], [14.762, 4.433, 10.629], [11.585, 7.502, 0.698], [14.41, 7.13, 11.62], [1.613, 1.222, 9.357], [1.834, 5.279, 7.178], [0.065, 14.454, 1.432], [7.849, 5.339, 10.757], [7.549, 1.745, 13.289], [12.027, 3.473, 11.282], [5.836, 7.151, 9.691], [3.443, 13.784, 9.764], [1.823, 14.347, 13.921], [4.218, 3.059, 3.429], [13.044, 9.778, 6.444], [9.093, 1.208, 10.902], [11.004, 11.297, 2.652], [2.875, 8.31, 1.613], [1.441, 12.516, 7.123], [9.464, 9.391, 1.186], [0.245, 8.423, 2.8], [8.109, 3.161, 8.927], [9.68, 3.172, 14.675], [10.527, 10.946, 7.046], [8.942, 5.405, 3.21], [4.556, 8.444, 5.912], [9.694, 7.323, 6.634], [13.205, 11.631, 0.768], [14.049, 8.945, 0.149], [5.319, 2.539, 0.713], [5.305, 2.667, 8.581], [4.115, 2.745, 11.282], [2.379, 5.829, 0.162]], "Te": [[6.111, 10.053, 0.585], [10.53, 14.398, 0.422], [14.574, 14.65, 11.934], [12.681, 13.795, 4.727], [12.524, 2.528, 2.516], [4.462, 13.79, 0.904], [8.967, 14.844, 6.821], [3.029, 9.689, 9.992], [11.186, 6.846, 9.039], [6.25, 1.973, 5.16], [6.867, 13.079, 4.213], [1.607, 5.265, 4.354], [3.329, 11.149, 4.255], [14.299, 5.27, 0.164], [11.851, 8.912, 3.937], [2.527, 1.977, 6.673], [8.235, 12.529, 12.815], [12.086, 11.345, 13.003], [6.735, 10.727, 7.613], [13.727, 5.241, 7.235], [1.214, 8.057, 7.004], [3.159, 5.55, 10.625], [5.164, 5.901, 7.108], [6.867, 8.594, 4.201], [1.833, 10.948, 13.894], [5.609, 5.504, 3.264], [14.084, 10.814, 9.478], [4.936, 14.705, 11.967], [1.314, 2.083, 2.031], [6.577, 8.496, 12.622]]}}, "run_times": ["melt and quench on a learned NEP in LAMMPS, and an anneal on PET-MAD-S 1.6, 6 runs (100 atoms): 1,079 to 1,379 s each on 4 vCPUs (AMD EPYC).", "r²SCAN+rVV10 relaxation in VASP, 6 runs (100 atoms): 569 to 1,458 s each on 16 vCPUs (AMD EPYC, Intel Xeon).", "a step, with no result, 4 runs: 75 to 9,654 s each on 16 vCPUs (AMD EPYC, Intel Xeon).", "r²SCAN+rVV10 elastic constants in VASP, 6 runs (100 atoms): 601 to 1,151 s each on 16 vCPUs (AMD EPYC, Intel Xeon).", "HSE06 levels in VASP, 4 runs (100 atoms): 182 to 440 s each on 16 vCPUs (AMD EPYC, Intel Xeon).", "r²SCAN optical spectrum in VASP, 4 runs (100 atoms): 444 to 790 s each on 16 vCPUs (AMD EPYC, Intel Xeon)."]}